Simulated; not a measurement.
{"formula": "CsIrHF6", "space_group": "P1", "property": "orbital make-up of the electronic states", "method": {"name": "r²SCAN, with Löwdin's projections of the states", "program": "our DFT code", "known_error": "In our tests on 61 crystals, our DFT code and VASP agreed within 0.05 eV on a centre and 1 point on a share nine times in ten, but another choice of orbitals often changes a share by 10 to 60% of itself, and typically moves a centre by 0.1 eV, or by 0.3 for an early metal's d and 0.7 for a metal's p."}, "notes": ["Our DFT code projects the states on free atoms' orbitals, made orthogonal by Löwdin's method, and our own script averages over energy, so counts and shares are approximate.", "A shell's centre is the mean energy of the middle 80% of its filled states, over all its element's atoms, and its marks are the means around their 10% and 90% points. Its count includes its share of the bonds, so a formally empty shell has one too.", "What a shell has below the lowest energy that is counted, as in the 2s bands of N, O and F, is left out, so its count can be short.", "Energies are from the valence-band top, and states are counted down to −12 eV, or −17 for Cs 5p. A shell may have gaps between its marks, so its centre is a mean and needn't be a level. Weight in a distant band can pull a mark far out, and the centre too.", "The shares of the highest filled and the lowest empty state are means over any states that are degenerate with them. Those within 0.3 eV can differ, since a flatter band nearby can outweigh that state.", "The rest of the states lies in shells that aren't named, such as most elements' outer s, or in no orbital, as between the atoms. Most metals' empty p shells aren't projected on, so their neighbours' counts and shares take in part of that weight.", "The empty d shell of Cs isn't projected on, so the other atoms' shares take in part of that weight.", "These states are calculated without spin–orbit coupling, which would split Cs 5p and Ir 5d.", "The remaining notes are on the crystal's structure and ground state.", "The magnetic orders were compared without spin–orbit coupling, which is strong on Ir, and can change which is lowest.", "r²SCAN can choose the wrong magnetic order, or give one to a crystal that really has none."], "caution": "The crystal's structure or ground state is in some doubt; see the notes after the results.", "structure": {"cell": {"a": 4.885, "b": 6.348, "c": 5.75, "alpha": 74.63, "beta": 73.8, "gamma": 62}, "sites": [["Cs", "1a", 0, 0, 0], ["Ir", "1a", 0.5044, 0.4825, 0.4883], ["H", "1a", 0.8597, 0.6474, 0.6389], ["F", "1a", 0.0276, 0.7216, 0.5751], ["F", "1a", 0.3928, 0.4015, 0.2481], ["F", "1a", 0.4239, 0.244, 0.7435], ["F", "1a", 0.5881, 0.7318, 0.2508], ["F", "1a", 0.6428, 0.5812, 0.7244], ["F", "1a", 0.9339, 0.2493, 0.4162]], "relaxed_in": "r²SCAN", "starting_structure": "a calculated one from the Alexandria database"}, "values": {"filled_shells": {"Cs 5p": {"electrons_per_atom": 6.0, "centre_eV": -6.43, "lower_mark_eV": -7.1, "upper_mark_eV": -5.1}, "Ir 5d": {"electrons_per_atom": 6.5, "centre_eV": -3.27, "lower_mark_eV": -7.1, "upper_mark_eV": -0.1}, "H 1s": {"electrons_per_atom": 0.3, "centre_eV": -9.54, "lower_mark_eV": -9.6, "upper_mark_eV": -7.3}, "F 2p": {"electrons_per_atom": 5.6, "centre_eV": -4.75, "lower_mark_eV": -7.3, "upper_mark_eV": -2.6}}, "shares_within_0.3_eV_of_the_valence_band_top_percent": {"Ir 5d": 64, "F 2p": 35, "the rest": 1}, "shares_within_0.3_eV_of_the_conduction_band_bottom_percent": {"Ir 5d": 69, "F 2p": 29, "the rest": 1}, "shares_of_the_highest_filled_state_percent": {"Ir 5d": 64, "F 2p": 35, "the rest": 1}, "shares_of_the_lowest_empty_state_percent": {"Ir 5d": 70, "F 2p": 29, "the rest": 2}, "other_spins_edge_below_the_valence_band_top_eV": 0.25, "other_spins_edge_above_the_conduction_band_bottom_eV": 2.14, "top_and_bottom_have_opposite_spins": false}, "ground_state": {"method": "r²SCAN", "program": "our DFT code", "energy_above_hull_meV_per_atom": 39, "magnetic_order": "ferromagnetic", "kind_of_order_is_decided_in_this_method": false}, "notes_on_the_results": {"notes": ["The highest energy at which Cs 5p holds most of the states is −6.60 eV, with no empty range between that and the next filled states.", "The remaining notes are on the crystal's structure and ground state.", "The magnetic order is undecided, since the lowest states are too close to rank with confidence.", "Without a U, the gap in r²SCAN of a compound with moments on an open d shell can be several times too narrow."]}, "run_times": {"this_property": ["Our DFT code, r²SCAN single point with density of states (9 atoms, 252 k-points, 1,300-point k-mesh for the density of states, spin-polarised): 2.5 min on 16 vCPUs (Intel Xeon)."]}}